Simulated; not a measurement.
{"formula": "SrPd2Si", "space_group": "Cmcm", "property": "relaxed structure and formation energy", "method": {"name": "r²SCAN", "program": "dft", "known_error": "On alloys and other crystals with few anions or none in our tests, it missed measured formation enthalpies by 0.05 eV per atom and volumes by 1.5% on average. Its competing phases and elements may have used any of our builds. Put on one zero, their energies agreed within 0.13 meV per atom in nine of ten, but about one magnetic run in fifty ended in another state."}, "notes": ["A learned potential took the relaxation's first steps, and DFT finished it. No distortion of lower symmetry was looked for, except any that an order of spins or orbitals brings, so the crystal may be unstable against one.", "The hull is built from a list of measured and predicted phases of these elements, in the same method. Most of those were relaxed by a learned potential and then loosely by DFT, which in a few left the potential's cell as it was.", "In our tests the cohesive energies of 22 transition metals missed by 0.4 eV per atom on average, and a compound carries its elements' errors in proportion.", "The states at the Fermi level are averaged over about 0.1 eV.", "The formation energy is relative to fcc Sr (ferromagnetic in r²SCAN, unlike the real metal; the moments lower that metal by about 8 meV per Sr atom), fcc Pd (ferromagnetic in r²SCAN, unlike the real metal; the moments lower that metal by about 10 meV per Pd atom) and diamond Si."], "caution": "Some of these results are doubtful; see the notes after them.", "structure": {"cell": {"a": 4.087, "b": 11.495, "c": 7.053}, "sites": [["Sr", "4c", 0, 0.0619, 0.25], ["Pd", "8f", 0, 0.3217, 0.0585], ["Si", "4c", 0, 0.7864, 0.25]], "relaxed_in": "r²SCAN", "before_relaxation": {"source": "a calculated one from the Alexandria database", "space_group": "Cmcm", "cell": {"a": 4.114, "b": 11.485, "c": 7.101}, "sites": [["Sr", "4c", 0, 0.0606, 0.25], ["Pd", "8f", 0, 0.324, 0.058], ["Si", "4c", 0, 0.7843, 0.25]]}}, "values": {"formation_energy_eV_per_atom": -0.75, "energy_above_hull_meV_per_atom": 37, "cohesive_energy_eV_per_atom": 4.42, "band_gap_eV": 0.0, "states_at_fermi_level_per_eV_per_atom": 0.39, "unenhanced_sommerfeld_coefficient_mJ_per_K2_per_mol_of_atoms": 0.91, "density_g_per_cm3": 6.59, "volume_Å3_per_atom": 20.71, "magnetic_order": "none", "dimensions_of_bonding": 3, "is_polar": false, "nearest_neighbours_Å": {"Pd–Si": 2.48, "Sr–Si": 3.17}, "neighbours": {"Sr": "3 Si (1 at 3.17 and 2 at 3.29 Å), 10 Pd (4 at 3.27, 2 at 3.28 and 4 at 3.69 Å) and 2 Sr at 3.80 Å [2 more Si at 3.93 Å]", "Pd": "3 Si (2 at 2.48 and 1 at 2.51 Å), 3 Pd (1 at 2.70 and 2 at 2.75 Å) and 5 Sr (2 at 3.27, 1 at 3.28 and 2 at 3.69 Å)", "Si": "6 Pd (4 at 2.48 and 2 at 2.51 Å) and 3 Sr (1 at 3.17 and 2 at 3.29 Å) [2 more Sr at 3.93 Å]"}, "lowest_mixture_of_other_formulas": [{"formula": "SrPd3Si", "space_group": "P4mm", "share_of_atoms": 0.625, "formation_energy_eV_per_atom": -0.775, "structure_is_by_analogy": true}, {"formula": "SrPdSi", "space_group": "P2_13", "share_of_atoms": 0.375, "formation_energy_eV_per_atom": -0.807, "structure_is_from": "the Materials Project"}], "energy_above_that_mixture_meV_per_atom": 37}, "notes_on_the_results": {"notes": ["In a separate calculation of its elastic constants at 0 K, a strain lowered the structure's energy, so it came out mechanically unstable. These values are for it undistorted.", "Another structure of this formula, one built by analogy with a form of LaPd₂Si, in space group Cmcm too but with its atoms arranged differently, lies 37 meV per atom below the crystal. That structure has a formation energy of −0.787 eV per atom and 20.3 Å³ per atom, and is listed with 8 atoms in its primitive cell. On its own mesh of k-points, that structure's gap is zero in r²SCAN.", "No lower state came from starting with parallel spins."]}, "run_times": {"relaxation_and_ground_state": ["The learned potential PET-MAD, first guess at the structure, which DFT may not use (8 atoms): 10 s on 4 vCPUs (AMD EPYC).", "r²SCAN single point, 5 runs (8 atoms): from 12 s (72 k-points, spin-polarised) to 27 s (540 k-points) on 4 vCPUs (Intel Xeon), summing to 94 s.", "r²SCAN relaxation, 2 runs (8 atoms): 6 s (240 k-points, 5 steps) and 8 s (540 k-points, 6 steps) on 16 vCPUs (AMD EPYC).", "r²SCAN single point with band energies (8 atoms, 300 k-points, bands at 244 k-points): 12 s on 16 vCPUs (Intel Xeon).", "Together these used 14 vCPU-minutes."]}}